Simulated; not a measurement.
{"formula": "Zr3In", "space_group": "I4/mmm", "property": "Bader charges", "method": {"name": "r²SCAN, with Bader's analysis of the density", "program": "our DFT code", "known_error": "In our tests on over 100 crystals, our DFT code's and VASP's mean charges of an element differed by 0.01 e in the median, and by about 0.3 e at most, in perchlorates, where our DFT code's match a calculation with all the electrons."}, "notes": ["A Bader charge is not an oxidation state: in a salt it's usually smaller, and in an alloy it also counts how the atoms share the space.", "Our own script averages the atoms' charges, and gives any maximum of the density on a bond between two like atoms of a non-metal or metalloid to those atoms.", "Electrons between the atoms, as in an electride, count as an atom's unless the density has a maximum there."], "structure": {"cell": {"a": 4.371, "c": 9.434}, "sites": [["Zr", "2a", 0, 0, 0], ["Zr", "4d", 0, 0.5, 0.25], ["In", "2b", 0, 0, 0.5]], "relaxed_in": "r²SCAN", "starting_structure": "a calculated one from the Alexandria database"}, "values": {"mean_charges_e": {"Zr": 0.47, "In": -1.41}, "mean_basin_volumes_Å3": {"Zr": 20.6, "In": 28.5}}, "ground_state": {"method": "r²SCAN", "program": "our DFT code", "energy_above_hull_meV_per_atom": 23, "magnetic_order": "none"}, "notes_on_the_results": {"notes": ["The remaining notes are on the crystal's structure and ground state.", "The crystal lies 23 meV per atom above another structure of this formula, a measured one (COD 1539279) in space group Pm-3m."]}, "run_times": {"this_property": ["Our DFT code, r²SCAN single point with Bader charges (4 atoms, 3,087 k-points): 32 s on 4 vCPUs (Intel Xeon)."]}}